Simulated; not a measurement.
{"film": "organosilicate glass (SiCOH) with CH₂ as a quarter of its bridges", "guest": "Pt", "method": "Plane-wave PAW DFT in our DFT code, at Γ, in fixed periodic cells with one added atom of the guest. Many starts were proposed by a learned potential, and r²SCAN found every structure here, with a cutoff of 330 eV, coarse grids and a held total spin. Energies are single points at those structures, with a free spin and the program's search for lower electronic states, in r²SCAN, r²SCAN+rVV10 and PBEsol at 570 eV, and in HSE06 and DD-PBE0 at 510 eV. (The cutoffs are smooth, and the program's warnings quote their upper ends, 10% higher.) Another method may prefer another site, spin or path than r²SCAN's. DD-PBE0 is PBE0 with 1/ε∞ of exact exchange, here 0.44. A full shell with a wide gap was tested for a magnetic state only in r²SCAN. There is no spin–orbit coupling, and no thermal or zero-point term. A cell's highest filled and lowest empty Kohn–Sham levels are given where they lie at the guest, shifted for its images, which can put them outside the gap.", "cells": "The film is modelled by 5 periodic cells, with no surface, which were chosen from 12 for a low energy and a wide gap. Each was built from chosen groups, with no dangling bond, by Wooten, Winer and Weaire's bond switching on our own rough springs, at a chosen 1.75 g/cm³, so its chemistry is assumed, and a deposited film has more defects. The learned potential PET-MAD-S 1.6 then relaxed each, with or without a brief anneal, and kept whichever of 50 or more local disturbances lowered it, and r²SCAN+rVV10 relaxed it to zero stress. This record uses 3 of them.", "check_against_measurements": "We found no measured energy of solution or charge level to check these against. Ten ions' bonds in silica, two silicate glasses and As₂Se₃ were a mean of 3.7% from those in X-ray absorption, and mostly too long, which missed our mark of 3%. The measured ions have compensating charges nearby, which these lack, and six are in a glass of another composition.", "known_errors": "Cells scatter by a median 0.14 eV, and in 10 trials another seed's first search moved the stablest energy by a mean of 0.15 eV (each about 6% of a typical one), and at worst by 0.65 eV. In cells four times as large, 9 energies at charge +1 moved by a mean of 0.02 eV (about 1%), 16 at +2 by 0.10 eV (2%), and 10 at higher charges by 0.25 eV (5%), and at worst by 0.53 eV. About a tenth of charged sites have a potential that is centred away from the guest, and can be further off. VASP's r²SCAN, at the same structures, differed from 21 energies of solution by a mean of 0.04 eV (1.5%). A search twice as hard found a site over 0.1 eV lower for 16 of 81 charges, and ended that much higher for 3. Real films have rarer and deeper sites, and other defects, than a few small cells do, and their density may differ.", "film_alone": {"atoms_in_a_cell": {"Si": 32, "C": 16, "O": 48, "H": 32}, "density_g_per_cm3": 1.85, "r²SCAN_permittivity_at_Γ_as_a_median_of_three_cells": {"static": 3.51, "optical": 2.25}, "gap_at_Γ_eV": {"r²SCAN": 5.6, "r²SCAN+rVV10": 5.43, "PBEsol": 5.04, "HSE06": 6.34, "DD-PBE0": 8.67}}, "definitions": "An energy of solution is that of moving one atom from its own crystal (fcc Pt, relaxed in each semilocal method on a dense mesh), or from the vacuum, to the lowest site found in a cell. Any electrons go to or from the middle of that method's gap. A real contact sets another Fermi level, and each eV higher adds the charge × 1 eV, so a negative energy needn't mean that the metal dissolves. A charge is the whole cell's, and needn't be the guest's oxidation state. Its images are corrected by Kumagai and Oba's scheme. Charges from −1 to +3 were tried. A learned potential relaxed over 100 starts in a cell, in its voids and its bonds, and at each charge r²SCAN relaxed the lowest few and some others. The guest replaces no atom, so a slow reaction with the film could end lower. A charge has values only if r²SCAN leaves no loose electron, hole or spin in the film in at least half of the cells, though the film's own bonds may take up or give a pair of electrons. A level under 0 or over the gap lies in a band. Two of the film's atoms count as bonded up to 0.33 Å over their covalent radii's sum, unless both are Si, Ge, B or P and they share two or more N, O or C neighbours. A bond is listed as broken or made only if their distance also changes by over 0.5 Å, and a metal's contacts with metals, Si or Ge aren't listed.", "stablest_charge_at_mid-gap": {"r²SCAN": "0", "r²SCAN+rVV10": "0", "PBEsol": "0", "HSE06": "0", "DD-PBE0": "0"}, "its_mean_energy_of_solution_eV": {"from_its_crystal": {"r²SCAN": 2.25, "r²SCAN+rVV10": 2.33, "PBEsol": 2.46}, "from_the_free_atom": {"r²SCAN": -3.41, "r²SCAN+rVV10": -3.78, "PBEsol": -3.96, "HSE06": -2.69, "DD-PBE0": -2.34}}, "references'_moments_μB": {"the_free_atom": 2.0}, "mean_charge_levels_over_the_valence_edge_eV": {"r²SCAN": {"+2/+1": 0.21, "+1/0": 0.8, "0/−1": 4.56}, "r²SCAN+rVV10": {"+2/+1": 0.21, "+1/0": 0.78, "0/−1": 4.55}, "PBEsol": {"+2/+1": 0.24, "+1/0": 0.57, "0/−1": 4.31}, "HSE06": {"+2/+1": 0.9, "+1/0": 1.32, "0/−1": 5.19}, "DD-PBE0": {"+2/+1": 2.07, "+1/0": 2.58, "0/−1": 6.62}}, "methods_agree_on": {"the_stablest_charge": true, "the_sign_from_its_crystal": true, "the_sign_from_the_free_atom": true}, "by_charge": {"−1": {"mean_from_its_crystal_eV": {"r²SCAN": 4.01, "r²SCAN+rVV10": 4.16, "PBEsol": 4.25}, "mean_from_the_free_atom_eV": {"r²SCAN": -1.66, "r²SCAN+rVV10": -1.95, "PBEsol": -2.16, "HSE06": -0.67, "DD-PBE0": -0.06}, "r²SCAN_lowest_sites": {"cell 1": {"from_its_crystal_eV": 3.88, "charge_correction_in_that_eV": 0.48, "film's_bonds_changed": {"broken": {"Si–C": 1, "C–H": 1}}, "neighbours_Å": "H 1.65, C 2.08, C 2.20, Si 2.23", "guest's_Bader_charge_e": -0.5, "cell's_moment_μB": 1.0, "guest's_Hirshfeld_moment_μB": 0.44, "highest_filled_level": {"over_the_film's_valence_edge_eV": 4.33, "share_on_the_guest": 0.39}, "lowest_empty_level": {"over_the_film's_valence_edge_eV": 5.7, "share_on_the_guest": 0.36}, "atoms_within_3.6_Å_of_the_guest_xyz": "H -1.13 -1.20 -0.08; C -0.77 1.08 -1.60; C 1.11 -1.19 1.48; Si -0.81 1.51 1.43; H -0.41 0.52 -2.47; H -0.32 2.07 -1.68; H 0.61 -2.15 1.66; O 2.51 -1.33 -1.04; O 0.33 -1.73 -2.49; Si 2.68 -1.34 0.60; O -0.28 0.95 2.90; Si 0.99 -0.08 2.90; O -2.47 1.50 1.48; Si -2.57 1.22 -1.74; H 1.97 0.86 -2.77"}, "cell 2": {"from_its_crystal_eV": 4.05, "charge_correction_in_that_eV": 0.5, "film's_bonds_changed": {"broken": {"Si–C": 1}}, "neighbours_Å": "C 2.08, Si 2.18", "guest's_Bader_charge_e": -0.96, "cell's_moment_μB": 1.0, "guest's_Hirshfeld_moment_μB": 0.53, "highest_filled_level": {"over_the_film's_valence_edge_eV": 4.62, "share_on_the_guest": 0.45}, "lowest_empty_level": {"over_the_film's_valence_edge_eV": 5.87, "share_on_the_guest": 0.44}, "atoms_within_3.6_Å_of_the_guest_xyz": "C 0.48 0.88 1.83; Si 1.50 0.35 -1.54; H 0.18 0.21 2.64; H 1.55 1.06 1.91; H -2.51 1.40 0.75; Si -0.54 2.38 1.86; O 2.95 0.66 -0.78; O -1.46 -1.67 2.26; O -0.18 -3.28 0.58; O 1.83 -0.84 -2.66; O 1.46 1.69 -2.53; H -1.10 2.87 -1.51; C -2.36 2.09 1.59"}, "cell 3": {"from_its_crystal_eV": 4.1, "charge_correction_in_that_eV": 0.49, "film's_bonds_changed": {"broken": {"C–H": 1}}, "neighbours_Å": "H 1.58, C 2.06", "guest's_Bader_charge_e": -0.22, "cell's_moment_μB": 1.0, "guest's_Hirshfeld_moment_μB": 0.62, "highest_filled_level": {"over_the_film's_valence_edge_eV": 3.68, "share_on_the_guest": 0.42}, "lowest_empty_level": {"over_the_film's_valence_edge_eV": 5.02, "share_on_the_guest": 0.49}, "atoms_within_3.6_Å_of_the_guest_xyz": "H 0.31 1.23 0.93; C -0.21 -0.42 -2.00; H 0.94 -1.25 2.08; H -1.13 0.08 -2.35; H -1.70 2.19 -0.32; H -1.62 -1.31 2.03; Si -0.58 -2.21 -2.22; Si 1.16 0.17 -3.05; H -1.37 1.95 2.49; O 2.64 0.09 -2.35; H 2.28 1.30 2.42"}}}, "0": {"mean_from_its_crystal_eV": {"r²SCAN": 2.25, "r²SCAN+rVV10": 2.33, "PBEsol": 2.46}, "mean_from_the_free_atom_eV": {"r²SCAN": -3.41, "r²SCAN+rVV10": -3.78, "PBEsol": -3.96, "HSE06": -2.69, "DD-PBE0": -2.34}, "r²SCAN_lowest_sites": {"cell 1": {"from_its_crystal_eV": 2.22, "film's_bonds_changed": {"broken": {"Si–C": 1}}, "neighbours_Å": "C 1.99, Si 2.23, O 2.29", "guest's_Bader_charge_e": -0.54, "cell's_moment_μB": 0, "highest_filled_level": {"over_the_film's_valence_edge_eV": 1.42, "share_on_the_guest": 0.72}, "lowest_empty_level": {"over_the_film's_valence_edge_eV": 4.99, "share_on_the_guest": 0.38}, "atoms_within_3.6_Å_of_the_guest_xyz": "C 1.21 -0.23 -1.56; Si -1.82 -0.01 -1.30; O -1.17 0.03 1.96; H 2.23 -0.08 -1.15; H 1.09 0.52 -2.34; H 0.00 -2.64 -0.21; O -2.96 0.14 -0.10; Si -2.72 -0.35 1.43; Si 1.07 -1.95 -2.25; O -2.11 -1.41 -2.12; C 0.62 -3.20 -0.94; C -2.08 1.29 -2.60"}, "cell 2": {"from_its_crystal_eV": 2.15, "film's_bonds_changed": {"broken": {"Si–C": 1}}, "neighbours_Å": "C 2.00, Si 2.20, O 2.50", "guest's_Bader_charge_e": -0.54, "cell's_moment_μB": 0, "highest_filled_level": {"over_the_film's_valence_edge_eV": 1.27, "share_on_the_guest": 0.84}, "lowest_empty_level": {"over_the_film's_valence_edge_eV": 4.99, "share_on_the_guest": 0.38}, "atoms_within_3.6_Å_of_the_guest_xyz": "C -1.46 0.85 -1.08; Si 0.64 -1.46 -1.51; O 1.98 -0.71 1.34; H -2.08 1.37 -0.33; H -1.00 1.62 -1.70; O 1.57 -2.45 -0.57; O -1.60 0.22 2.64; O 0.83 0.96 2.95; O 1.54 -0.82 -2.72; Si 2.73 -1.88 0.43; Si -2.61 -0.11 -2.16; O -0.37 -2.44 -2.33; H 2.47 2.23 1.03; Si 1.88 -0.30 2.95; O -2.99 -1.52 1.21"}, "cell 3": {"from_its_crystal_eV": 2.39, "film's_bonds_changed": {"broken": {"Si–C": 1}}, "neighbours_Å": "C 2.02, Si 2.20, O 2.37, O 2.46", "guest's_Bader_charge_e": -0.57, "cell's_moment_μB": 0, "highest_filled_level": {"over_the_film's_valence_edge_eV": 1.17, "share_on_the_guest": 0.72}, "atoms_within_3.6_Å_of_the_guest_xyz": "C 1.97 0.47 0.08; Si -0.60 2.05 0.55; O -2.27 -0.67 0.03; O 1.23 -2.12 0.22; H 2.36 0.54 -0.94; H 2.24 1.37 0.62; Si 2.32 -1.11 0.92; O -2.18 1.80 1.04; Si -2.70 0.31 1.31; O -1.05 -2.86 -0.78; O 0.22 2.66 1.85; H -1.02 2.69 -1.69; Si -2.47 -2.29 -0.29; O -2.09 -0.31 2.65; C -0.59 3.24 -0.85; Si 0.40 -3.39 -0.28; O 2.22 -1.03 2.55"}}}, "+1": {"mean_from_its_crystal_eV": {"r²SCAN": 4.25, "r²SCAN+rVV10": 4.26, "PBEsol": 4.4}, "mean_from_the_free_atom_eV": {"r²SCAN": -1.42, "r²SCAN+rVV10": -1.85, "PBEsol": -2.01, "HSE06": -0.84, "DD-PBE0": -0.59}, "r²SCAN_lowest_sites": {"cell 1": {"from_its_crystal_eV": 4.38, "charge_correction_in_that_eV": 0.42, "film's_bonds_changed": {"broken": {"Si–C": 1}}, "neighbours_Å": "C 1.92, O 2.20, Si 2.32", "guest's_Bader_charge_e": -0.14, "cell's_moment_μB": 1.0, "guest's_Hirshfeld_moment_μB": 0.52, "lowest_empty_level": {"over_the_film's_valence_edge_eV": 0.22, "share_on_the_guest": 0.49}, "atoms_within_3.6_Å_of_the_guest_xyz": "C 1.16 -0.03 -1.53; O -1.13 0.08 1.88; Si -1.89 0.08 -1.35; H 2.21 0.13 -1.26; H 0.00 -2.65 -0.11; H 0.92 0.48 -2.47; O -2.94 0.24 -0.10; Si 1.04 -1.92 -2.17; Si -2.74 -0.28 1.43; O -2.12 -1.33 -2.13; C 0.62 -3.15 -0.86; Si -0.61 0.18 3.53"}, "cell 2": {"from_its_crystal_eV": 4.36, "charge_correction_in_that_eV": 0.42, "film's_bonds_changed": {"broken": {"Si–C": 1}}, "neighbours_Å": "C 1.92, O 2.16, Si 2.31", "guest's_Bader_charge_e": -0.14, "cell's_moment_μB": 1.0, "guest's_Hirshfeld_moment_μB": 0.48, "highest_filled_level": {"over_the_film's_valence_edge_eV": -0.83, "share_on_the_guest": 0.38}, "lowest_empty_level": {"over_the_film's_valence_edge_eV": 0.56, "share_on_the_guest": 0.46}, "atoms_within_3.6_Å_of_the_guest_xyz": "C -1.64 -0.33 -0.94; O 1.55 0.42 1.45; Si 0.78 -2.16 -0.26; H -2.41 0.43 -0.76; H -2.06 -1.32 -1.06; Si -0.81 0.26 -2.65; O 1.83 2.28 -0.31; O 2.04 -2.10 0.81; O 0.73 0.05 -3.03; Si 2.27 -1.01 1.99; Si 2.18 1.96 1.23; O -1.16 1.81 -2.73; C 1.42 -2.49 -1.98; C -0.47 -3.46 0.22"}, "cell 3": {"from_its_crystal_eV": 4.01, "charge_correction_in_that_eV": 0.39, "film's_bonds_changed": {"broken": {"Si–C": 2}}, "neighbours_Å": "C 1.92, O 2.25, Si 2.31, Si 2.37", "guest's_Bader_charge_e": -0.59, "cell's_moment_μB": 1.0, "guest's_Hirshfeld_moment_μB": 0.19, "highest_filled_level": {"over_the_film's_valence_edge_eV": 0.5, "share_on_the_guest": 0.26}, "lowest_empty_level": {"over_the_film's_valence_edge_eV": 2.28, "share_on_the_guest": 0.28}, "atoms_within_3.6_Å_of_the_guest_xyz": "C -0.31 1.85 0.39; O 0.62 -2.04 -0.74; Si -1.67 -0.49 1.51; Si 1.88 0.10 1.43; H 0.03 2.55 -0.37; H -0.55 2.24 1.37; H -0.97 -0.55 -2.64; O 2.58 1.36 0.66; O -2.01 -2.07 1.25; Si 1.43 -2.81 0.53; O -1.07 -0.36 3.02; C 2.67 -1.53 0.98; H -3.11 1.17 0.40; C -3.20 0.53 1.27; Si 0.20 -2.67 -2.25; O 0.37 -3.05 1.75; H 3.26 -1.38 0.07"}}}, "+2": {"mean_from_its_crystal_eV": {"r²SCAN": 6.84, "r²SCAN+rVV10": 6.77, "PBEsol": 6.68}, "mean_from_the_free_atom_eV": {"r²SCAN": 1.17, "r²SCAN+rVV10": 0.66, "PBEsol": 0.27, "HSE06": 1.43, "DD-PBE0": 1.67}, "r²SCAN_lowest_sites": {"cell 1": {"from_its_crystal_eV": 7.13, "charge_correction_in_that_eV": 1.66, "film's_bonds_changed": {"broken": {"Si–C": 2}, "made": {"C–O": 1}}, "neighbours_Å": "C 2.01, Si 2.27, O 2.30, Si 2.38", "guest's_Bader_charge_e": -0.55, "cell's_moment_μB": 0, "lowest_empty_level": {"over_the_film's_valence_edge_eV": 1.69, "share_on_the_guest": 0.33}, "atoms_within_3.6_Å_of_the_guest_xyz": "C 1.25 -1.00 1.20; Si 0.03 -2.21 -0.50; O -1.44 1.21 -1.32; Si 1.34 1.04 -1.67; H 0.86 -1.01 2.22; H 2.30 -0.72 1.14; O 1.21 -2.49 0.74; O -2.06 0.63 1.97; C 0.87 2.66 -0.86; H 1.31 2.73 0.14; Si -1.02 2.79 -0.82; O 0.44 0.73 -2.99; O -1.34 -2.81 0.08; Si -1.20 0.60 -2.86; O -1.60 2.89 0.68; O -1.66 -0.93 -2.88; O 2.86 0.70 -1.98; C 0.33 -2.75 -2.22"}, "cell 2": {"from_its_crystal_eV": 6.77, "charge_correction_in_that_eV": 1.44, "film's_bonds_changed": {"broken": {"Si–C": 3}, "made": {"C–C": 1}}, "neighbours_Å": "C 2.06, Si 2.31, Si 2.33", "guest's_Bader_charge_e": -0.73, "cell's_moment_μB": 0, "atoms_within_3.6_Å_of_the_guest_xyz": "C 0.41 0.41 -1.97; Si -1.97 -1.12 -0.45; Si 1.40 -1.60 -0.95; H 1.11 1.24 -1.89; H -0.50 0.75 -2.48; O -0.53 -0.38 2.57; O -2.16 1.21 1.40; C 1.04 -0.85 -2.59; H -1.53 2.07 -1.42; Si -2.09 -0.24 2.15; O -2.47 -1.40 1.08; O 2.86 -1.10 -0.42; O -1.59 -2.49 -1.17; O -3.09 -0.25 -1.24; O 1.15 -3.15 -0.67; H 0.30 -1.43 -3.15; H 0.98 3.20 0.94"}, "cell 3": {"from_its_crystal_eV": 6.62, "charge_correction_in_that_eV": 1.6, "film's_bonds_changed": {"broken": {"Si–C": 2}, "made": {"Si–O": 1}}, "neighbours_Å": "C 1.81, O 2.32, Si 2.34, O 2.42", "guest's_Bader_charge_e": -0.09, "cell's_moment_μB": 0, "lowest_empty_level": {"over_the_film's_valence_edge_eV": 0.75, "share_on_the_guest": 0.33}, "atoms_within_3.6_Å_of_the_guest_xyz": "C -1.34 0.27 -1.19; O 1.14 1.23 1.60; Si 1.00 -1.49 -1.50; O 1.27 -1.28 1.61; H -2.34 0.49 -0.80; H -1.30 0.26 -2.28; Si 1.94 0.00 2.38; O 1.35 -2.72 -0.52; O 2.33 -0.74 -2.04; Si 1.80 -2.78 1.04; H -0.90 3.03 1.50"}}}}, "charges_with_no_value": {"+3": "In r²SCAN a hole lies in the film, or in a new bond between its anions, in most or all of the cells."}, "run_times": ["the guest's starting places, by geometry alone, 3 runs: 12 to 16 s each on 4 vCPUs (AMD EPYC 9755).", "relaxations with a learned potential, and not DFT, 30 runs (129 atoms): 3 to 23 s each on one shared H100.", "relaxations at each charge, in r²SCAN at the searches' cutoff, in our DFT code, 3 runs (129 atoms): 171 to 199 s each on one H100.", "single points in r²SCAN, then r²SCAN+rVV10, then PBEsol, with the search for lower states, in our DFT code, 15 runs (128 to 129 atoms): 62 to 327 s each on 8 vCPUs (AMD EPYC, AMD EPYC 9755).", "single points in HSE06, then DD-PBE0, with the search for lower states, in our DFT code, 3 runs (128 atoms): 14 to 16 s each on one H200.", "single points in HSE06, then DD-PBE0, with the search for lower states, in our DFT code, 12 runs (129 atoms): 24 to 53 s each on one H100.", "relaxations of the film with the guest taken out, in r²SCAN at the searches' cutoff, in our DFT code, 3 runs (128 atoms): 464 to 553 s each on 4 vCPUs (AMD EPYC 9755).", "single points in r²SCAN, with the search for lower states, in our DFT code, 2 runs (128 atoms): 60 to 90 s each on 8 vCPUs (AMD EPYC 9755).", "the free atom in r²SCAN, in our DFT code (1 atoms): 597 s on 8 vCPUs (Intel Xeon).", "the free atom in r²SCAN+rVV10, in our DFT code (1 atoms): 1,055 s on 8 vCPUs (Intel Xeon).", "the free atom in PBEsol, in our DFT code (1 atoms): 42 s on 8 vCPUs (AMD EPYC).", "the free atom in HSE06, in our DFT code (1 atoms): 280 s on 8 vCPUs (Intel Xeon).", "the free atom in DD-PBE0, in our DFT code (1 atoms): 240 s on 8 vCPUs (AMD EPYC 9755).", "the guest's own crystal, relaxed in r²SCAN, in our DFT code (1 atoms): 18 s on 8 vCPUs (Intel Xeon).", "the guest's own crystal, relaxed in r²SCAN+rVV10, in our DFT code (1 atoms): 19 s on 8 vCPUs (Intel Xeon).", "the guest's own crystal, relaxed in PBEsol, in our DFT code (1 atoms): 13 s on 8 vCPUs (Intel Xeon)."]}